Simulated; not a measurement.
{"formula": "LaRhAg2", "space_group": "I4/mmm", "property": "relaxed structure and formation energy", "method": {"name": "r²SCAN", "program": "dft", "known_error": "On alloys and other crystals with few anions or none in our tests, it missed measured formation enthalpies by 0.05 eV per atom and volumes by 1.5% on average. Its competing phases and elements may have used any of our builds. Put on one zero, their energies agreed within 0.13 meV per atom in nine of ten, but about one magnetic run in fifty ended in another state."}, "notes": ["A learned potential took the relaxation's first steps, and DFT finished it. No distortion of lower symmetry was looked for, except any that an order of spins or orbitals brings, so the crystal may be unstable against one.", "The hull is built from a list of measured and predicted phases of these elements, in the same method. Most of those were relaxed by a learned potential and then loosely by DFT, which in a few left the potential's cell as it was.", "In our tests the cohesive energies of 22 transition metals missed by 0.4 eV per atom on average, and a compound carries its elements' errors in proportion.", "The states at the Fermi level are averaged over about 0.1 eV.", "The formation energy is relative to double hcp La, fcc Rh and fcc Ag.", "Our list of phases has no other structure of this formula, so none was compared."], "structure": {"cell": {"a": 4.016, "c": 9.879}, "sites": [["La", "2a", 0, 0, 0], ["Rh", "2b", 0, 0, 0.5], ["Ag", "4d", 0, 0.5, 0.25]], "relaxed_in": "r²SCAN", "before_relaxation": {"source": "a calculated one from the Alexandria database", "space_group": "I4/mmm", "cell": {"a": 4.059, "c": 9.863}, "sites": [["La", "2a", 0, 0, 0], ["Rh", "2b", 0, 0, 0.5], ["Ag", "4d", 0, 0.5, 0.25]]}}, "values": {"formation_energy_eV_per_atom": -0.383, "energy_above_hull_meV_per_atom": 38, "cohesive_energy_eV_per_atom": 4.16, "band_gap_eV": 0.0, "states_at_fermi_level_per_eV_per_atom": 0.21, "unenhanced_sommerfeld_coefficient_mJ_per_K2_per_mol_of_atoms": 0.49, "density_g_per_cm3": 9.54, "volume_Å3_per_atom": 19.92, "magnetic_order": "none", "dimensions_of_bonding": 3, "is_polar": false, "nearest_neighbours_Å": {"Ag–Ag": 2.84, "La–Rh": 2.84}, "neighbours": {"La": "4 Rh at 2.84 Å and 8 Ag at 3.18 Å [cuboctahedron]", "Rh": "4 La at 2.84 Å and 8 Ag at 3.18 Å [distorted cuboctahedron]", "Ag": "4 Ag at 2.84 Å, 4 La at 3.18 Å and 4 Rh at 3.18 Å [distorted cuboctahedron]"}, "lowest_mixture_of_other_formulas": [{"formula": "La14Ag51", "space_group": "P-6", "share_of_atoms": 0.58, "formation_energy_eV_per_atom": -0.253, "structure_is_from": "the Materials Project"}, {"formula": "LaRh2", "space_group": "Fd-3m", "share_of_atoms": 0.375, "formation_energy_eV_per_atom": -0.731, "structure_is_from": "the Materials Project"}, {"formula": "Ag", "share_of_atoms": 0.045}], "energy_above_that_mixture_meV_per_atom": 38}, "notes_on_the_results": {"notes": ["No lower state came from starting with parallel spins."]}, "run_times": {"relaxation_and_ground_state": ["The learned potential PET-MAD, first guess at the structure, which DFT may not use (4 atoms): 18 s on 4 vCPUs (AMD EPYC).", "r²SCAN single point, 4 runs (4 atoms): from 4 s (400 k-points, light settings) to 9 s (400 k-points, spin-polarised, light settings) on 4 vCPUs, summing to 28 s.", "r²SCAN relaxation (4 atoms, 512 k-points, 5 steps): 11 s on 4 vCPUs (AMD EPYC).", "r²SCAN relaxation (4 atoms, 3,087 k-points, 5 steps): 10 s on 16 vCPUs (AMD EPYC).", "r²SCAN single point with band energies (4 atoms, 576 k-points, bands at 284 k-points): 11 s on 4 vCPUs (AMD EPYC).", "Together these used 7.2 vCPU-minutes."]}}